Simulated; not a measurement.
{"material": "amorphous SiO₂/largely crystalline HfO₂ with an oxide layer of 75% Mo and 25% Dy", "family": "dipole layers between amorphous silica and largely crystalline hafnia", "design": {"dopant": "Mo", "codopant": "Dy", "share": 25}, "added_cations_1e14_per_cm2": {"Dy": 1.81, "Mo": 5.44}, "method": "Learned potentials made this structure. NEP89 quenched the two films, and PET-MAD relaxed them, and then, with every mass set to 25 u, melted the middle of the stack at 5000 K, held it at 3200 K for 4.5 ps, cooled it to 1400 K in 9 ps and then to 100 K, and relaxed it. r²SCAN in our DFT code at 500 eV (PAW, Γ point, dipole correction) then relaxed it for up to 12 steps, towards 0.12 eV/Å. Atoms tagged 0 stayed where the potentials put them, and those tagged 2 moved as one body. The undoped stacks' and crystalline oxides' values were calculated beforehand in our DFT code, with the same PAW files. A threshold shift is the vacuum step of a blank, which is the same stack with a layer of HfO₂, less this stack's. The learned potential is poor for open 4f shells, so it melted Y in place of Dy, and only the DFT relaxation tells the two apart. There Dy is trivalent, with its 4f electrons held in the core, so their levels are left out of the gap.", "check_against_measurements": "This method missed its check: for six elements, differences between mean shifts were 0.32 V off, where 0.25 was allowed and predicting no change gives 0.44. That supports a large change's direction, and not its size. The other quantities are unchecked. Measured with Dy alone, in other stacks: about −0.25 V from a 1 nm cap, of which an unknown share reached the interface (Van Elshocht et al., Journal of Vacuum Science and Technology B 27, 209, 2009). No measured shift was compared for Mo.", "limits": "There is no silicon channel, gate metal or fixed charge, and the layer was put at the interface by hand. The potentials have no explicit long-range electrostatics. PET-MAD's energies favour large dipoles more than r²SCAN's do, so it probably exaggerates differences between layers. The slab's free faces can set its gap. The melt's height is fixed by an assumed volume for each oxide, which the added thickness mostly repeats.", "note": "This is one small glass. Its step scatters from glass to glass by 0.6 to 1.2 V, depending on the layer, so only the mean of many is a prediction. A state's shares are as our DFT code divides it among the atoms, and another division would give other shares.", "caution": "Some of these results are doubtful; see the notes after them.", "zero_of_the_shifts": "The blank only adds HfO₂ to HfO₂, which should shift nothing, yet its vacuum step lies 0.26 ± 0.05 V from that of the stack with no layer, for an unknown cause. So the zero of these shifts is unsure by about that much, and those from the blank were mostly more negative than the measured ones. This layer's mean shift is negative from the blank and positive from the stack with no layer, so the calculation doesn't show which way it moves a threshold.", "threshold_shift_of_all_cells_V": {"mean": -0.153, "standard_error": 0.077, "cells": 123, "mean_from_the_stack_with_no_layer": 0.105}, "r2SCAN": {"vacuum_step_hafnia_less_silica_eV": -1.25, "slab_gap_eV": 2.551, "highest_filled_state_shares": {"Si": 0.02, "O": 0.96, "Hf": 0.0, "Mo": 0.0, "Dy": 0.01}, "lowest_empty_state_shares": {"Si": 0.01, "O": 0.36, "Hf": 0.02, "Mo": 0.6, "Dy": 0.01}, "threshold_shift_V": -0.351, "largest_force_left_eV_per_angstrom": 0.185, "dopants": {"Dy": {"effective_coordination_number": 6.01, "oxygen_bond_angstrom": 2.278, "share_of_its_oxygens_on_Si": 0.15, "share_of_its_oxygens_on_Hf": 0.54}, "Mo": {"effective_coordination_number": 3.84, "oxygen_bond_angstrom": 1.779, "share_of_its_oxygens_on_Si": 0.27, "share_of_its_oxygens_on_Hf": 0.38}}, "Si_O_Si_bridges": 42, "oxygens_on_one_Si": 12, "O_O_bonds": 0}, "structure_from_the_learned_potentials": {"cell_angstrom": [10.5, 10.5, 30.0], "elements": "Si Si Si Si O Si O O O O O O O O Si O Si O O O O Si Si O Si O Si Si O Si O Si O O Si O O Si Si O Si O O O Si O Si O O O O O O O O Si O O O Si O O O O O O Si O O O Si O O O O Hf Hf Hf O O Hf O Hf O Hf O O Hf O O Hf Hf O O Hf Hf O O Hf Hf O O O O Hf O O Hf O Hf O O Hf O O O O O O O Hf O O O O Hf Hf O O O O O Hf Hf O O O O O O O O Hf Hf O Mo O O Mo O O O O Mo Dy Mo O O O O Dy Mo Mo O O O O O O O O O O", "tags": "10110101010010101001100110010000001010010001110011011111001011010101111012222222211112211112212111111122111221212121221211121121221112221212222211111111111111111111111111111", "positions_angstrom": [[2.965, 10.103, 11.452], [0.029, 0.477, 6.026], [8.354, 2.702, 12.97], [1.348, 1.084, 9.64], [0.359, 4.674, 5.387], [6.804, 2.706, 10.546], [9.82, 3.483, 7.409], [6.859, 1.104, 10.384], [0.684, 6.24, 7.597], [7.294, 9.554, 11.915], [0.181, 1.954, 5.375], [3.672, 9.9, 7.679], [0.134, 7.419, 9.897], [10.15, 7.222, 5.398], [4.384, 3.961, 9.291], [7.643, 7.976, 5.476], [10.339, 6.089, 8.967], [6.54, 6.491, 7.274], [8.519, 3.264, 5.106], [2.588, 8.003, 9.182], [0.61, 5.929, 17.552], [5.299, 6.483, 8.286], [2.772, 0.63, 7.077], [2.53, 10.096, 19.576], [8.003, 0.249, 11.114], [7.267, 3.893, 7.329], [9.726, 9.904, 8.547], [1.371, 3.755, 10.406], [4.418, 3.445, 7.778], [9.18, 8.419, 5.903], [9.658, 9.838, 5.227], [4.358, 3.107, 6.207], [4.987, 6.878, 5.196], [2.139, 1.494, 8.305], [7.404, 8.572, 13.178], [1.559, 10.446, 6.235], [5.218, 8.006, 8.837], [0.732, 6.16, 5.967], [6.57, 6.749, 5.686], [4.098, 9.739, 10.36], [3.713, 6.039, 5.858], [9.44, 8.628, 7.522], [3.912, 6.239, 7.462], [5.259, 2.999, 10.201], [3.91, 8.932, 8.967], [2.492, 1.304, 15.849], [8.556, 4.02, 8.284], [9.779, 0.637, 7.471], [9.458, 3.852, 12.883], [7.292, 7.424, 17.5], [2.232, 6.563, 5.465], [0.532, 2.423, 10.019], [5.205, 5.378, 9.443], [8.77, 1.233, 12.202], [8.035, 3.297, 9.627], [5.878, 6.644, 17.625], [7.074, 5.351, 5.036], [8.817, 5.601, 8.607], [7.048, 3.144, 12.065], [9.993, 3.36, 5.798], [0.416, 4.936, 9.932], [2.282, 0.958, 10.954], [3.708, 4.437, 5.51], [0.676, 10.138, 9.303], [3.584, 1.677, 6.118], [5.8, 8.225, 13.561], [7.146, 3.866, 5.704], [2.837, 3.962, 9.745], [2.264, 6.519, 11.336], [8.76, 10.056, 9.823], [1.628, 7.766, 10.455], [5.812, 2.971, 5.474], [0.889, 2.573, 21.021], [0.714, 6.564, 24.912], [7.717, 6.563, 24.904], [4.217, 10.444, 23.434], [5.966, 2.609, 24.534], [7.716, 10.446, 23.436], [5.966, 4.08, 23.142], [9.468, 6.608, 22.949], [9.465, 2.609, 24.541], [9.467, 8.773, 17.896], [4.484, 9.267, 19.341], [6.892, 5.084, 14.069], [0.506, 9.441, 19.404], [5.967, 6.607, 22.949], [9.467, 4.08, 23.15], [4.442, 3.883, 19.297], [2.547, 4.887, 19.203], [4.277, 5.307, 21.249], [7.888, 9.66, 19.222], [7.717, 5.194, 23.431], [7.712, 3.757, 24.962], [0.66, 5.478, 21.359], [0.716, 5.196, 23.437], [7.962, 4.035, 18.952], [4.008, 2.556, 20.729], [7.644, 10.323, 17.16], [9.208, 6.724, 17.203], [2.385, 1.33, 20.778], [1.039, 7.565, 19.946], [8.63, 3.196, 20.551], [2.463, 1.36, 22.952], [2.465, 9.332, 23.15], [9.679, 1.626, 20.912], [0.687, 10.485, 21.279], [9.182, 8.531, 20.389], [0.714, 10.447, 23.437], [5.968, 1.357, 22.951], [5.839, 6.69, 20.857], [2.462, 6.611, 22.953], [6.273, 3.144, 19.833], [4.216, 5.195, 23.433], [6.042, 0.313, 19.143], [4.218, 6.561, 24.907], [5.361, 0.087, 15.157], [9.465, 9.331, 23.145], [4.217, 3.754, 24.96], [4.368, 0.082, 21.266], [5.967, 9.329, 23.145], [5.894, 1.427, 20.858], [7.688, 0.39, 21.21], [7.67, 5.828, 21.315], [0.716, 1.314, 24.912], [8.912, 5.85, 19.071], [9.547, 6.637, 20.82], [2.466, 2.608, 24.537], [8.574, 5.238, 16.083], [7.715, 9.005, 24.962], [0.713, 9.006, 24.963], [3.924, 7.732, 20.593], [1.193, 10.038, 17.489], [2.43, 6.332, 20.754], [2.465, 7.859, 24.538], [4.217, 9.004, 24.961], [0.716, 3.757, 24.964], [5.936, 5.614, 19.023], [7.716, 1.314, 24.911], [6.382, 8.444, 20.077], [4.215, 1.312, 24.906], [2.466, 4.081, 23.148], [9.465, 1.36, 22.955], [5.966, 7.857, 24.534], [9.465, 7.858, 24.535], [3.636, 10.288, 12.898], [8.911, 9.549, 16.005], [9.512, 0.458, 19.278], [1.67, 3.752, 16.475], [1.1, 4.259, 17.964], [1.906, 2.05, 18.693], [5.366, 3.044, 15.344], [4.746, 7.746, 17.956], [7.843, 2.663, 14.542], [2.159, 5.426, 12.821], [9.12, 5.691, 13.947], [4.545, 9.384, 14.236], [0.942, 5.963, 13.929], [7.248, 3.168, 17.266], [8.314, 7.334, 12.899], [7.839, 9.471, 14.493], [5.849, 1.38, 16.978], [2.477, 0.781, 17.448], [6.743, 4.076, 15.478], [1.798, 8.966, 11.529], [10.003, 3.537, 18.273], [1.693, 3.828, 12.022], [9.581, 7.846, 15.532], [3.462, 8.526, 15.183], [4.091, 10.395, 17.562], [5.742, 5.496, 16.498], [9.998, 0.238, 15.598], [4.317, 2.633, 17.873], [3.633, 5.325, 13.606]]}, "structure_after_r2SCAN": {"cell_angstrom": [10.5, 10.5, 30.0], "elements": "Si Si Si Si O Si O O O O O O O O Si O Si O O O O Si Si O Si O Si Si O Si O Si O O Si O O Si Si O Si O O O Si O Si O O O O O O O O Si O O O Si O O O O O O Si O O O Si O O O O Hf Hf Hf O O Hf O Hf O Hf O O Hf O O Hf Hf O O Hf Hf O O Hf Hf O O O O Hf O O Hf O Hf O O Hf O O O O O O O Hf O O O O Hf Hf O O O O O Hf Hf O O O O O O O O Hf Hf O Mo O O Mo O O O O Mo Dy Mo O O O O Dy Mo Mo O O O O O O O O O O", "tags": "10110101010010101001100110010000001010010001110011011111001011010101111012222222211112211112212111111122111221212121221211121121221112221212222211111111111111111111111111111", "positions_angstrom": [[2.98, 10.106, 11.478], [0.029, 0.477, 6.026], [8.493, 2.355, 12.892], [1.365, 1.094, 9.659], [0.359, 4.674, 5.387], [6.868, 2.557, 10.515], [9.82, 3.483, 7.409], [6.874, 0.946, 10.351], [0.684, 6.24, 7.597], [7.35, 9.337, 11.92], [0.181, 1.954, 5.375], [3.672, 9.9, 7.679], [0.145, 7.41, 9.909], [10.15, 7.222, 5.398], [4.441, 3.932, 9.3], [7.643, 7.976, 5.476], [10.348, 6.089, 8.969], [6.54, 6.491, 7.274], [8.519, 3.264, 5.106], [2.597, 7.986, 9.218], [0.662, 4.98, 17.48], [5.299, 6.483, 8.286], [2.772, 0.63, 7.077], [2.549, 8.89, 19.732], [7.994, 0.028, 11.065], [7.267, 3.893, 7.329], [9.726, 9.904, 8.547], [1.414, 3.752, 10.399], [4.418, 3.445, 7.778], [9.18, 8.419, 5.903], [9.658, 9.838, 5.227], [4.358, 3.107, 6.207], [4.987, 6.878, 5.196], [2.139, 1.494, 8.305], [7.33, 8.24, 13.095], [1.559, 10.446, 6.235], [5.213, 8.006, 8.837], [0.732, 6.16, 5.967], [6.57, 6.749, 5.686], [4.096, 9.74, 10.365], [3.713, 6.039, 5.858], [9.44, 8.628, 7.522], [3.912, 6.239, 7.462], [5.346, 2.953, 10.174], [3.906, 8.932, 8.975], [2.514, 0.145, 15.939], [8.556, 4.02, 8.284], [9.779, 0.637, 7.471], [9.543, 3.548, 12.874], [7.334, 6.506, 17.857], [2.232, 6.563, 5.465], [0.554, 2.434, 10.017], [5.231, 5.365, 9.435], [8.9, 0.957, 12.064], [8.068, 3.211, 9.597], [5.93, 5.662, 17.838], [7.074, 5.351, 5.036], [8.817, 5.601, 8.607], [7.168, 2.871, 12.053], [9.993, 3.36, 5.798], [0.469, 4.934, 9.9], [2.312, 0.968, 10.967], [3.708, 4.437, 5.51], [0.643, 10.173, 9.34], [3.584, 1.677, 6.118], [5.686, 8.005, 13.348], [7.146, 3.866, 5.704], [2.899, 3.938, 9.779], [2.229, 6.537, 11.435], [8.703, 9.862, 9.761], [1.634, 7.755, 10.494], [5.812, 2.971, 5.474], [0.925, 1.388, 21.135], [0.754, 5.381, 25.037], [7.758, 5.38, 25.03], [4.257, 9.262, 23.559], [6.007, 1.426, 24.66], [7.757, 9.264, 23.561], [6.007, 2.897, 23.267], [9.509, 5.425, 23.074], [9.506, 1.426, 24.666], [9.509, 7.774, 17.942], [4.505, 8.193, 19.517], [6.791, 4.414, 14.186], [0.526, 8.29, 19.499], [6.008, 5.424, 23.074], [9.508, 2.897, 23.276], [4.482, 2.835, 19.496], [2.561, 3.84, 19.292], [4.302, 4.162, 21.38], [7.892, 8.466, 19.293], [7.758, 4.012, 23.556], [7.753, 2.574, 25.087], [0.7, 4.323, 21.485], [0.757, 4.014, 23.562], [8.023, 2.983, 19.105], [4.055, 1.39, 20.813], [7.65, 9.373, 17.279], [9.245, 5.792, 17.309], [2.419, 0.168, 20.881], [1.032, 6.402, 20.071], [8.661, 2.006, 20.636], [2.504, 0.177, 23.077], [2.506, 8.15, 23.276], [9.706, 0.442, 21.04], [0.717, 9.312, 21.401], [9.197, 7.363, 20.461], [0.755, 9.264, 23.562], [6.009, 0.174, 23.076], [5.861, 5.595, 21.02], [2.503, 5.428, 23.078], [6.309, 1.982, 19.844], [4.257, 4.012, 23.558], [6.102, -0.804, 19.285], [4.259, 5.379, 25.032], [5.322, -0.584, 15.368], [9.506, 8.148, 23.27], [4.258, 2.572, 25.085], [4.432, -1.061, 21.39], [6.008, 8.146, 23.27], [5.967, 0.295, 20.979], [7.73, -0.767, 21.365], [7.711, 4.634, 21.391], [0.756, 0.131, 25.037], [8.998, 4.792, 19.126], [9.589, 5.49, 20.936], [2.507, 1.426, 24.662], [8.614, 4.44, 16.045], [7.755, 7.822, 25.087], [0.754, 7.824, 25.088], [3.96, 6.595, 20.747], [1.315, 8.697, 17.57], [2.452, 5.219, 20.896], [2.506, 6.676, 24.664], [4.258, 7.821, 25.086], [0.757, 2.574, 25.09], [5.953, 4.567, 19.183], [7.757, 0.131, 25.036], [6.394, 7.344, 20.284], [4.256, 0.13, 25.031], [2.507, 2.898, 23.273], [9.506, 0.177, 23.08], [6.007, 6.674, 24.66], [9.506, 6.675, 24.66], [3.681, 10.214, 12.924], [8.86, 8.728, 16.062], [9.534, -0.707, 19.404], [1.722, 2.66, 16.568], [1.159, 3.334, 17.988], [1.977, 0.782, 18.792], [5.579, 2.156, 15.477], [4.747, 6.71, 18.117], [8.024, 2.096, 14.447], [2.049, 5.388, 12.886], [8.921, 5.311, 13.943], [4.435, 9.053, 14.179], [0.719, 5.793, 13.907], [7.424, 2.266, 17.346], [8.098, 6.913, 12.783], [7.859, 8.929, 14.502], [5.895, 0.59, 17.219], [2.477, -0.446, 17.524], [6.886, 3.289, 15.513], [1.788, 8.991, 11.527], [10.132, 2.558, 18.413], [1.7, 3.807, 12.014], [9.318, 6.984, 15.574], [3.299, 8.032, 14.872], [4.17, 9.424, 17.764], [5.894, 4.603, 16.648], [10.088, -0.671, 15.848], [4.318, 1.821, 17.927], [3.442, 5.257, 13.805]]}, "notes_on_the_results": {"known_limit": "Where our DFT code holds a lanthanide's 4f shell in the core, it uses pslibrary's PAW files with an added f projector. That projector was set by agreement with VASP, so a repeat in VASP isn't wholly independent. "}, "run_times": ["melt and quench of 2 cells with the learned potential PET-MAD, 64 runs (173 atoms): 3,286 to 8,444 s each on 4 vCPUs (AMD EPYC, Intel Xeon).", "r²SCAN relaxation in our DFT code, 126 runs (173 atoms): 131 to 970 s each on 16 vCPUs (AMD EPYC, Intel Xeon).", "HSE06 single point in our DFT code, 4 runs (173 atoms): 811 to 1,374 s each on 16 vCPUs (AMD EPYC, Intel Xeon)."]}